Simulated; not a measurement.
{"formula": "CoSn2O5", "space_group": "Cmcm", "property": "lattice thermal conductivity", "of": {"temperature_K": 600}, "method": {"name": "the phonons' Boltzmann equation with three-phonon, four-phonon and isotope scattering but none by spins, and wave-like tunnelling between branches, on forces from r²SCAN+U", "program": "The DFT code, phono3py 4.13 and FourPhonon 1.3, with our own scripts for the force constants", "known_error": "In our test of r²SCAN near 300 K on 7 crystals with such strongly damped phonons, it was typically a factor of 1.4 from the measured value, and mostly too low. None of those was a metal or a magnet, or held hydrogen."}, "notes": ["The crystal is taken as perfectly ordered, and any mixing of its elements on one kind of site, as in a solid solution, would usually lower the conductivity, and greatly if their masses differ widely.", "The conductivity is a mean over directions, for the perfect lattice as it is at 0 K, whether or not that survives to this temperature.", "The force constants were fitted to the forces in 46 randomly displaced supercells, with Born charges found by perturbation theory with PBEsol+U, on the crystal as relaxed in that, with a U of 3.32 eV on Co.", "The strongest bonds set the cubic forces' share, which says little of a loosely held atom.", "The carriers' medians are weighted by the heat that each mode carries, and that of the free path needn't be the product of the other two. These medians follow whichever modes still carry the heat, so more scattering can raise them.", "Branches are counted from the lowest at each wavevector.", "The phonons' mesh has 550 wavevectors, and a listed mode's share of the heat is that of all its equivalent wavevectors together. The modes nearest Γ also stand for the longer waves that the mesh misses, so their shares, and those of the lowest frequencies, depend on the mesh. The four-phonon rates are sampled at random, so the lifetime and share of a mode that is scattered mostly that way can be far off.", "Tunnelling between branches is in the conductivity, and is left out of the shares of the heat and of the medians.", "An element's sites are numbered in the order in which the structure lists them.", "The heat capacity and the diffusivity too are the vibrations' alone.", "Wavevectors q are in the reciprocal axes of the conventional cell. After ≡ comes the shortest equivalent one.", "The values leave out spin–orbit coupling.", "The remaining notes are on the crystal's structure and ground state.", "In our tests on oxides, the gap in r²SCAN with a U missed measured ones by 0.5 eV on average, and was about as often too wide as too narrow.", "r²SCAN+U can choose the wrong magnetic order, or give one to a crystal that really has none."], "caution": "Some of these results are doubtful; see the notes after them.", "structure": {"cell": {"a": 3.937, "b": 10.351, "c": 10.255}, "sites": [["Co", "4c", 0, 0.1862, 0.25], ["Sn", "8f", 0, 0.1363, 0.5668], ["O", "4c", 0, 0.777, 0.25], ["O", "8f", 0, 0.0515, 0.1137], ["O", "8f", 0, 0.3059, 0.0628]], "relaxed_in": "r²SCAN+U (U = 2.3 eV on Co)", "starting_structure": "a calculated one from the Open Quantum Materials Database"}, "values": {"conductivity_W_per_m_K": 3.6, "conductivity_by_axis_W_per_m_K": {"a": 3.5, "b": 3.5, "c": 3.7}, "isotopically_pure_conductivity_W_per_m_K": 3.6, "conductivity_in_100_nm_grains_W_per_m_K": 2.7, "conductivity_by_axis_within_one_100_nm_grain_W_per_m_K": {"a": 2.7, "b": 2.5, "c": 2.9}, "frequency_below_which_heat_is_carried_in_100_nm_grains_cm-1": {"50%": 73, "90%": 393}, "percent_of_heat_by_the_lowest_three_branches_in_100_nm_grains": 61, "lattice_thermal_diffusivity_mm2_per_s": 1.2, "isochoric_heat_capacity_MJ_per_m3_K": 2.94, "heat_carriers": {"median_free_path_nm": 22, "median_speed_km_per_s": 3.0, "median_lifetime_ps": 5.7, "percent_of_heat_capacity_that_carries_half_the_heat": 0.59}, "frequency_below_which_heat_is_carried_cm-1": {"50%": 59, "90%": 253}, "percent_of_heat_by_frequency_cm-1": {"0 to 50": 42, "50 to 100": 34, "100 to 150": 6, "150 to 200": 5, "200 to 250": 2, "250 to 300": 1, "300 to 350": 1, "350 to 400": 1, "400 to 450": 1, "450 to 500": 1, "over 500": 5}, "percent_of_heat_by_branch": {"1": 31, "2": 22, "3": 19, "4": 5, "5": 4, "6": 1, "7 to 48": 19}, "modes_that_carry_the_most_heat": [{"branch": 1, "at": "q = (1/11, 0, 0)", "equivalent_wavevectors": 2, "frequency_cm-1": 18, "speed_km_per_s": 2.6, "lifetime_ps": 120, "percent_of_heat": 4.1}, {"branch": 1, "at": "q = (0, 1/5, 0)", "equivalent_wavevectors": 2, "frequency_cm-1": 15, "speed_km_per_s": 2.3, "lifetime_ps": 160, "percent_of_heat": 3.5}, {"branch": 3, "at": "q = (0, 1/5, 0)", "equivalent_wavevectors": 2, "frequency_cm-1": 43, "speed_km_per_s": 6.7, "lifetime_ps": 19, "percent_of_heat": 3.4}, {"branch": 2, "at": "q = (0, 1/5, 1/5)", "equivalent_wavevectors": 4, "frequency_cm-1": 35, "speed_km_per_s": 3.7, "lifetime_ps": 33, "percent_of_heat": 3.4}, {"branch": 1, "at": "q = (0, 0, 1/5)", "equivalent_wavevectors": 2, "frequency_cm-1": 21, "speed_km_per_s": 3.3, "lifetime_ps": 58, "percent_of_heat": 2.5}, {"branch": 1, "at": "q = (0, 1/5, 1/5)", "equivalent_wavevectors": 4, "frequency_cm-1": 26, "speed_km_per_s": 3.0, "lifetime_ps": 39, "percent_of_heat": 2.5}, {"branch": 2, "at": "q = (1/11, 0, 0)", "equivalent_wavevectors": 2, "frequency_cm-1": 25, "speed_km_per_s": 3.2, "lifetime_ps": 38, "percent_of_heat": 2.0}, {"branch": 3, "at": "q = (0, 0, 1/5)", "equivalent_wavevectors": 2, "frequency_cm-1": 43, "speed_km_per_s": 6.5, "lifetime_ps": 11, "percent_of_heat": 1.9}], "heat_capacity_weighted_anharmonic_linewidth_percent_of_frequency": 6.2, "cubic_forces_at_classical_thermal_displacements_percent_of_harmonic": 20, "four_phonon_percent_of_heat_carrying_phonons_scattering": 18, "tunnelling_percent_of_conductivity": 16}, "ground_state": {"method": "r²SCAN+U", "program": "dft", "energy_above_hull_meV_per_atom": 49, "magnetic_order": "antiferromagnetic"}, "notes_on_the_results": {"notes": ["The forces are those of the antiferromagnetic state that was calculated, at 0 K. Its spins or orbitals then have less symmetry than the crystal, so the fit averages the force constants over their domains, and misses the harmonic forces by 0.2%. Heat that the spins carry is left out, and so is their scattering of phonons. That scattering would lower the lattice's part, above all where the spins are disordered. In our test at 300 K, MnF₂, MnO and MnTe, and NiO and Fe₂O₃ with a U, came out at 0.7 to 1.4 times their measured conductivities, but Cr₂O₃ at 3.4 times.", "The conductivity would be 22% higher without four-phonon scattering, and unchanged in the relaxation-time approximation.", "Our own correction for the longest sound waves, which phono3py's mesh samples poorly, gives 13% of the conductivity.", "The grains' walls are taken to scatter every phonon. The conductivity in grains includes 0.55 W/(m K) of tunnelling, which was calculated again with the walls' scattering added to the modes' widths. The values by axis within one grain include tunnelling.", "Tunnelling isn't calculated again for the mean values without four-phonon scattering and with one isotope of each element, but is held at 0.55 W/(m K).", "By the fitted force constants, the lowest optical mode at Γ is 85 cm⁻¹, moving the atoms mostly along a, with 78% of its kinetic energy on Sn and 22% on O (14% on O2); and the lowest mode of the waves that double the cell, at the zone-boundary point q = (1, 0, 0) ≡ (0, 1, 0), is 52 cm⁻¹, moving the atoms mostly along a, with 64% of its kinetic energy on Sn, 19% on O and 17% on Co. A mode can be low because its atoms are heavy, so these shares needn't show which atom is held most loosely.", "At 600 K its phonons are strongly damped. Heat then also shifts their frequencies, which is left out, and can change the value by a third or more.", "A separate calculation of its harmonic spectrum, by frozen waves, found no imaginary mode at its own wavevectors."]}, "run_times": {"this_property": ["Drawing of randomly displaced supercells: 3 s on 4 vCPUs (AMD EPYC).", "r²SCAN+U single point, 50 runs (spin-polarised): from 51 s (128 atoms, 3 k-points) to 5.7 min (160 atoms, 12 k-points) on 16 vCPUs (AMD EPYC), summing to 1.9 h.", "PBEsol+U single point, 2 runs (32 atoms, 24 k-points, spin-polarised): 23 to 27 s each on 4 vCPUs (AMD EPYC).", "PBEsol+U single point, 2 runs (32 atoms, spin-polarised): 22 s (96 k-points) and 26 s (108 k-points) on 16 vCPUs (AMD EPYC).", "PBEsol+U search for the lowest filling of the orbitals (32 atoms, 6 k-points, spin-polarised, light settings): 59 s on 4 vCPUs (AMD EPYC).", "PBEsol+U relaxation, 2 runs (32 atoms, spin-polarised): 16 s (24 k-points, 6 steps) and 26 s (48 k-points, 2 steps) on 16 vCPUs (AMD EPYC).", "PBEsol+U single point with band energies, 3 runs (32 atoms, 108 k-points, spin-polarised): from 20 s (bands at 15 k-points) to 85 s (bands at 123 k-points) on 16 vCPUs (AMD EPYC), summing to 2.6 min.", "PBEsol+U DFPT permittivity and Born charges with their ground state (32 atoms, 63 k-points, further k-points of its own for the field's response, spin-polarised): 2.0 min on 16 vCPUs (AMD EPYC).", "phono3py and FourPhonon, phonon Boltzmann transport with three-phonon scattering and randomly sampled four-phonon processes, after a fit of force constants to given forces (16 atoms, 550 three-phonon q-points): 4.0 min on 16 vCPUs (AMD EPYC).", "Together these used 34 vCPU-hours."]}}